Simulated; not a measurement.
{"formula": "Ti5Al2C3", "space_group": "R-3m", "property": "core-level shift in X-ray photoemission", "of": {"line": "Al 2p", "reference": "aluminium, in space group 225"}, "method": {"name": "r²SCAN without spin–orbit coupling, with a core electron lifted to the Fermi level on one atom in a supercell of 160 atoms, and the valence electrons relaxed (ΔSCF). Our own script subtracts the reference crystal's result", "program": "VASP 6.6.1", "known_error": "In our tests on 43 lines of metals it missed the measured shifts by 0.3 eV on average, and Pd's and Pt's in intermetallics were about 0.6 too high."}, "notes": ["A positive shift is a higher binding energy than the reference's. The initial-state part is from the level's depth in the ground state, and the screening part is positive where the hole is screened less well than in the reference. Satellites, vibrations and surfaces are left out.", "The level's depth is from the crystal's own cell, and the screening part from two runs of the supercell with the same settings, with the hole and without. There the hole's atom is a species of its own, and the others may have softer PAW files.", "The reference was calculated at its measured structure."], "structure": {"cell": {"a": 3.064, "c": 48.531}, "sites": [["Ti", "3a", 0, 0, 0], ["Ti", "6c", 0, 0, 0.1903], ["Ti", "6c", 0, 0, 0.2845], ["Al", "6c", 0, 0, 0.0961], ["C", "3b", 0, 0, 0.5], ["C", "6c", 0, 0, 0.36]], "relaxed_in": "r²SCAN", "starting_structure": "a calculated one from the Materials Project"}, "values": {"binding_energy_from_the_fermi_level_eV": 71.8, "binding_energy_shift_eV": -0.9, "initial_state_part_eV": -1.01, "screening_part_eV": 0.12, "counted_from": "the Fermi level", "reference_counted_from": "the Fermi level"}, "ground_state": {"method": "r²SCAN", "program": "our DFT code", "energy_above_hull_meV_per_atom": 0, "magnetic_order": "none"}, "run_times": {"this_property": ["VASP, r²SCAN ground state with its core levels, 2 runs: 12 s (1 atom, 23×23×23 k-mesh) and 2.6 min (10 atoms, 676 k-points) on 16 vCPUs (AMD EPYC).", "VASP, r²SCAN ΔSCF core-level binding energy from a ground state and a core-hole run, 2 runs: 77 s (27 atoms, 4×4×4 k-mesh) and 53 min (160 atoms, 16 k-points) on 16 vCPUs (AMD EPYC).", "Together these used 15 vCPU-hours.", "Its runs, timed or not, include those on its reference."]}}